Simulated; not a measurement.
{"formula": "MgHgTe2", "space_group": "I-42d", "property": "point defect", "of": {"defect": "Hg on Mg's site"}, "method": {"name": "DD-RSH-CAM supercell at one k-point, with the atoms held where r²SCAN+rVV10 left them after a search in PBEsol, and corrected for its size", "program": "VASP 6.6.1, with our DFT code for the band gap and the permittivities, and pydefect 0.10.1 for the correction"}, "notes": ["Charges from +2 to −2 were calculated, in a supercell of 48 atoms whose images lie 12.1 Å apart. There, at one mean-value k-point, away from Γ, VASP relaxed 14 defect structures with PBEsol, and then, with r²SCAN+rVV10, the best at each charge that the defect held. A relaxation stops, often at its first step in the second functional, once it is predicted to gain under 4 meV more in the first or 8 meV in the second, and that gain is counted. One that runs out of steps may have up to 50 meV left. The size correction (after Kumagai and Oba) uses a static permittivity of 12.3 to 13.8 by axis.", "An electron that might trap itself beside it wasn't sought. This Hg has no valence electron left to give once the defect's charge is 0, so at +2 the further holes are on the host's atoms. Only the nearest neighbours are listed, so longer bonds may be left out.", "The remaining notes are on the crystal's structure and ground state.", "The gap in r²SCAN+rVV10 is typically 20 to 30% too narrow, by our tests.", "With spin–orbit coupling a gap in r²SCAN+rVV10 is usually too narrow, so it needn't be nearer the real one than the gap without."], "caution": "Some of these results are doubtful; see the notes after them.", "structure": {"cell": {"a": 6.464, "c": 13.029}, "sites": [["Mg", "4a", 0, 0, 0], ["Hg", "4b", 0, 0, 0.5], ["Te", "8d", 0.2431, 0.25, 0.125]], "relaxed_in": "r²SCAN+rVV10", "starting_structure": "a calculated one from the Alexandria database"}, "values": {"host_band_gap_eV": 2.02, "stable_charges": [2, 0], "transition_levels": [{"charges": "+2/0", "above_valence_band_eV": 0.11, "below_conduction_band_eV": 1.91}]}, "ground_state": {"method": "r²SCAN+rVV10", "program": "our DFT code", "energy_above_hull_meV_per_atom": 15, "magnetic_order": "none"}, "notes_on_the_results": {"notes": ["VASP then ran DD-RSH-CAM on three of the defect's structures and on the perfect cell, with the atoms held. Those are the states that were stable in r²SCAN or might become so, and the hybrid hasn't tested any other charge. The valence-band top is the perfect cell's highest level, moved by r²SCAN's step from its k-point to the true top, and the gap of 2.0 eV is DD-RSH-CAM's by our DFT code. These values leave out spin–orbit coupling, which narrows the ground state's gap by 0.24 eV. DD-RSH-CAM's share of exact exchange falls from 100% at short range to 13% at long range, which is the inverse of the crystal's electronic permittivity, and is half way between at 0.4 Å.", "As the Fermi level rises through the gap, the defect's charge goes from +2 to 0. (+2/0) lies 0.11 eV above the valence-band top and 1.91 eV below the conduction-band bottom. It takes more than one electron at once (negative U), and there the charge +1 lies 0.17 eV higher. No negative state was found to be stable in the gap.", "Counting from the valence-band top, the study from r²SCAN+rVV10's energies, in HSE06's gap of 1.6 eV, has no level in the gap.", "At a charge of 0, it has 4 Te at 2.84 Å, where Mg had 4 Te at 2.78 Å. At a charge of +2, it has 4 Te at 2.69 to 3.10 Å, where Mg had 4 Te at 2.78 Å, and lies 0.9 Å off the site, and 2 Te atoms have moved 0.8 to 0.9 Å off their sites, and two Te have formed a bond of 2.85 Å.", "That near the valence-band top, and at so high a charge, (+2/0) may not lie in the gap at all, given the error of the correction for the cell's size.", "Another form of this crystal is 3 meV per atom lower, so this one may be unstable to a distortion that this supercell can't hold."], "on_the_method": {"known_error": "This sort of defect wasn't checked systematically, but donors' levels deeper than 0.1 eV were 0.4 eV from measured ones on average, and anion vacancies' 0.2 eV."}}, "run_times": {"this_property": ["Our DFT code, r²SCAN DFPT permittivity and Born charges with their ground state (8 atoms, 75 k-points, further k-points of its own for the field's response): 27 s on 16 vCPUs (AMD EPYC).", "Our DFT code, RPA@r²SCAN dielectric matrix at one q-point with its ground state (8 atoms, 4 k-points, 1,135 empty bands, 150 eV screening cutoff): 32 s on 16 vCPUs (AMD EPYC).", "Our DFT code, DD-RSH-CAM single point (8 atoms, 75 k-points): 95 s on 16 vCPUs (Intel Xeon).", "Our DFT code, r²SCAN single point, 2 runs (8 atoms): 9 s (32 k-points) and 13 s (147 k-points) on 4 vCPUs (AMD EPYC).", "Our DFT code, r²SCAN single point with band energies, 3 runs (8 atoms): from 9 s (32 k-points, bands at 3 k-points) to 14 s (75 k-points, bands at 4 k-points) on 4 vCPUs (AMD EPYC), summing to 36 s.", "Our DFT code, HSE06 single point (8 atoms, 75 k-points): 50 s on 16 vCPUs (AMD EPYC).", "Our DFT code, r²SCAN DFPT Γ-point phonons, permittivity and Born charges with their ground state (8 atoms, 75 k-points, further k-points of its own for the field's response): 32 s on 16 vCPUs (AMD EPYC).", "pydefect, finite-size charge corrections, 17 runs: 1 to 3 s each on 4 vCPUs (AMD EPYC), summing to 41 s.", "Its runs, timed or not, include those on the perfect crystal, and the semilocal search for the defect's structures."]}}